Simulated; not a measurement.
{"property": "how strain changes a hop's barrier", "host": "bixbyite In2O3", "formula": "In2O3", "defect": "an interstitial He", "symbol": "He_i", "method": "Plane-wave PAW DFT, in a supercell of 160 sites with one k-point away from Γ, Gaussian smearing of 0.01 eV and no symmetry, at 0 K and without vibrations, dispersion or spin–orbit coupling. The starts are the lowest form and the highest saddle of the lowest path for long-range travel that a search with elastic bands had found in r²SCAN, without strain and with an older build. r²SCAN relaxed the atoms to 0.005 eV/Å without strain, and to 0.01 at each strain of the series. The saddle, to twice those forces, came from a minimum-mode search that tested its curvature and order once but not its ends, and was mostly followed by relaxations across that mode and our own Newton steps along it. HSE06 and PBEsol each moved the atoms again, without strain. Each method has its own lattice and elastic constants, and its cutoff's middle is 570 eV in r²SCAN, 510 eV in HSE06 and 510 eV in PBEsol. Each relaxed cell was searched for lower electronic states. A strained one starts from the unstrained structure and magnetic order, so another form may come lower under strain. Dipoles come from the stress less the perfect supercell's, averaged over the defect's own symmetry.", "known_error": "This kind missed its check against measurements. The main methods missed five measured migration volumes, all small, by 93% of their mean size on average. Only one was in a host with a gap, germanium, where r²SCAN has the right sign but over twice the size. No saddle's anisotropy was checked. A migration volume can depend on the supercell's size, mostly in oxides and Ge. In r²SCAN a larger supercell changed 13 of 77 migration volumes by over 10% and 0.5 Å³, with a median of 19% among those. Ten of them were among the 32 in oxides, and two among the five in Ge.", "definitions": "Strain and stress are positive in tension. The conventional cell's a lies along x and its b in the plane of x and y, and tensors are listed as xx, yy, zz, yz, xz and xy. The elastic dipole is minus the formation energy's slope in the strain, with the atoms' chemical potentials fixed. The relaxation volume is that energy's slope in the pressure, where 1 Å³ is 6.24 meV/GPa. It's the crystal's change of volume at a fixed number of sites. An atom's listed neighbours are only its nearest, and may leave out bonds that are over about a tenth longer. The barrier is the saddle's energy over the lowest form's, which needn't lie beside it, and leaves out the defect's formation. The migration dipole is the saddle's less the mean over the lowest form's orientations, and a positive migration volume means that pressure raises the barrier. Under biaxial strain the crystal is a film on the named plane with a free face, and under uniaxial stress a bar along the named direction with free sides, both by linear elasticity. Slopes are for the printed orientation under each equivalent plane or direction. The series takes at each sign the one that lowers the energy most, as if the defect could turn, and does so for the form and the saddle separately, so it gives the easiest copy of this hop, which needn't be enough for long-range travel. The barrier's slopes hold only while a strain splits the lowest form's orientations by less than kT.", "notes": ["This charge needn't be the stable one at a given Fermi level."], "host_crystal": {"space_group": "Ia-3", "a_b_c_Å": {"r²SCAN": [10.157, 10.157, 10.157], "HSE06": [10.139, 10.139, 10.139], "PBEsol": [10.161, 10.161, 10.161]}, "volume_per_atom_Å3": {"r²SCAN": 13.1, "HSE06": 13.03, "PBEsol": 13.11}, "bulk_modulus_GPa": {"r²SCAN": 169, "HSE06": 171, "PBEsol": 159}, "elastic_constants_in_r²SCAN_GPa": {"C11": 254, "C12": 127, "C44": 65}, "band_gap_eV": {"r²SCAN": 1.67, "HSE06": 2.64, "PBEsol": 1.04}, "gap_under_pressure_meV_per_GPa": {"r²SCAN": 33.7, "HSE06": 37.1, "PBEsol": 33.1}}, "lowest_form": {"charge": 0, "net_spin_μB": 0, "structure_in_r²SCAN": {"point_group_within_0.1_Å": "-3", "in_words": "One He lies between the sites, with 6 O at 2.29 Å and 6 In at 2.58 Å.", "nearest_atoms_Å": ["He 0.00 0.00 0.00", "O -1.13 1.59 -1.20", "O -1.20 1.13 1.59", "O 1.13 -1.59 1.20", "O -1.59 -1.20 -1.14", "O 1.59 1.20 1.14", "O 1.20 -1.14 -1.59", "In 0.01 -2.56 -0.36", "In -2.56 0.35 -0.01", "In -0.35 -0.01 -2.56", "In 2.56 -0.35 0.01", "In -0.01 2.56 0.35", "In 0.36 0.01 2.56"]}, "Bader_charges_and_volumes_in_r²SCAN": "He -0.05 e and 5.3 Å³; the perfect host's In +1.96 e and 12.3 Å³; the perfect host's O -1.30 e and 13.6 Å³", "elastic_dipole_eV": {"r²SCAN": [2.5, 2.5, 2.5, 0.7, 0.7, -0.7], "HSE06": [2.6, 2.6, 2.6, 0.7, 0.7, -0.7], "PBEsol": [2.3, 2.3, 2.3, 0.6, 0.6, -0.6]}, "relaxation_volume_Å3": {"r²SCAN": 2.4, "HSE06": 2.4, "PBEsol": 2.4}}, "saddle": {"charge": 0, "net_spin_μB": 0, "structure_in_r²SCAN": {"point_group_within_0.1_Å": "1", "in_words": "One He lies between the sites, with 3 O at 1.99 to 2.01 Å and 2 In at 2.26 Å.", "nearest_atoms_Å": ["He 0.00 0.00 0.00", "O -1.66 0.88 -0.65", "O 0.38 0.89 1.74", "O 0.93 -1.63 -0.73", "In -0.62 -0.58 -2.10", "In 2.00 -0.58 0.87"]}, "Bader_charges_and_volumes_in_r²SCAN": "He -0.05 e and 5.2 Å³", "elastic_dipole_eV": {"r²SCAN": [4.5, 5.8, 5.1, 1.7, 1.3, -1.8], "HSE06": [4.6, 5.9, 5.2, 1.7, 1.4, -2.0], "PBEsol": [4.3, 5.4, 4.9, 1.6, 1.4, -1.7]}, "relaxation_volume_Å3": {"r²SCAN": 4.9, "HSE06": 4.9, "PBEsol": 4.9}}, "hop": {"largest_moves_between_its_ends": "He by (1.4, 1.4, -1.2) Å", "barrier_eV": {"r²SCAN": 0.96, "HSE06": 0.94, "PBEsol": 0.9}, "migration_dipole_eV": {"r²SCAN": [2.0, 3.3, 2.6, 1.7, 1.3, -1.8], "HSE06": [2.0, 3.4, 2.6, 1.7, 1.4, -2.0], "PBEsol": [1.9, 3.1, 2.6, 1.6, 1.4, -1.7]}, "migration_volume_Å3": {"r²SCAN": 2.5, "HSE06": 2.5, "PBEsol": 2.5}, "slopes_of_the_barrier": {"meV_per_%_of_biaxial_strain": {"(0 0 1)": {"r²SCAN": -27, "HSE06": -28, "PBEsol": -25}, "(0 1 0)": {"r²SCAN": -12, "HSE06": -13, "PBEsol": -14}, "(1 0 0)": {"r²SCAN": -40, "HSE06": -40, "PBEsol": -37}}, "meV_per_%_of_strain_under_uniaxial_stress": {"[1 1 0]": {"r²SCAN": 15, "HSE06": 17, "PBEsol": 14}, "[1 -1 0]": {"r²SCAN": -33, "HSE06": -36, "PBEsol": -31}, "[1 0 -1]": {"r²SCAN": 13, "HSE06": 14, "PBEsol": 13}, "[1 0 1]": {"r²SCAN": -22, "HSE06": -23, "PBEsol": -23}, "[0 1 -1]": {"r²SCAN": 9, "HSE06": 9, "PBEsol": 9}, "[0 1 1]": {"r²SCAN": -36, "HSE06": -36, "PBEsol": -34}}}, "classical_rates_with_an_assumed_prefactor_of_1e13_per_s": {"at_400_°C": {"log10_of_hops_per_s": {"r²SCAN": 5.8, "HSE06": 6.0, "PBEsol": 6.3}, "factor_at_1_GPa_of_pressure": {"r²SCAN": 0.77, "HSE06": 0.76, "PBEsol": 0.76}, "range_of_the_methods_in_decades": 0.5}}}, "agreement_of_the_methods": "Each of the defect's volumes and slopes has 3 methods. Of the 12 that aren't close to zero, they agree on every sign, and their range is a median 7% of the largest size.", "series_in_r²SCAN": {"hydrostatic_pressure": {"volume_change_%": [-1.5, 0.0, 1.5], "pressure_GPa": [2.63, 0.0, -2.44], "lowest_form": {"change_in_formation_energy_meV": [38, 0, -37], "mean_distance_from_He_to_its_6_nearest_O_Å": [2.282, 2.294, 2.306]}, "saddle": {"change_in_formation_energy_meV": [78, 0, -76], "mean_distance_from_He_to_its_3_nearest_O_Å": [1.986, 1.998, 2.01]}, "barrier_eV": [1.002, 0.962, 0.924]}, "biaxial_strain_on_(0 0 1)_unless_another_is_named": {"strain_%": [-2.0, -1.0, 0.0, 1.0, 2.0], "stress_GPa": [-5.35, -2.6, 0.0, 2.47, 4.81], "volume_change_per_unit_strain": 1.0, "lowest_form": {"change_in_formation_energy_meV": [56, 26, 0, -24, -44], "mean_distance_from_He_to_its_6_nearest_O_Å": [2.278, 2.286, 2.294, 2.302, 2.31]}, "saddle": {"plane": ["(0 1 0)", "(0 1 0)", null, "(1 0 0)", "(1 0 0)"], "change_in_formation_energy_meV": [76, 38, 0, -65, -131], "mean_distance_from_He_to_its_3_nearest_O_Å": [1.991, 1.994, 1.998, 2.01, 2.024]}, "barrier_eV": [0.983, 0.974, 0.962, 0.921, 0.876]}, "uniaxial_stress_along_[1 1 0]_unless_another_is_named": {"strain_%": [-1.0, 0.0, 1.0], "stress_GPa": [-1.76, 0.0, 1.7], "volume_change_per_unit_strain": 0.34, "lowest_form": {"direction": ["[1 1 0]", null, "[1 -1 0]"], "change_in_formation_energy_meV": [0, 0, -16], "mean_distance_from_He_to_its_6_nearest_O_Å": [2.296, 2.294, 2.301]}, "saddle": {"direction": ["[1 1 0]", null, "[0 1 1]"], "change_in_formation_energy_meV": [-6, 0, -44], "mean_distance_from_He_to_its_3_nearest_O_Å": [1.998, 1.998, 2.006]}, "barrier_eV": [0.956, 0.962, 0.934]}}, "run_times": ["r²SCAN relaxation and search for lower states of the perfect supercell, in the DFT code (160 atoms): 91 s on 16 vCPUs (AMD EPYC).", "r²SCAN relaxation and search for lower states, in the DFT code (161 atoms): 77 s on 16 vCPUs (AMD EPYC).", "r²SCAN relaxations and searches for lower states under strain of the perfect supercell, in the DFT code, 7 runs (160 atoms): 135 to 301 s each on 16 vCPUs (AMD EPYC).", "r²SCAN relaxations and searches for lower states under strain, in the DFT code (161 atoms): 1,353 s on 16 vCPUs (Intel Xeon).", "r²SCAN saddle search and search for lower states, in the DFT code (161 atoms): 1,145 s on 16 vCPUs (Intel Xeon).", "r²SCAN saddle searches and searches for lower states under strain, in the DFT code (161 atoms): 1,105 s on 16 vCPUs (Intel Xeon).", "HSE06 relaxation and search for lower states of the perfect supercell, in the DFT code (160 atoms): 33 s on one H200.", "HSE06 relaxation and search for lower states, in the DFT code (161 atoms): 35 s on one H100.", "HSE06 saddle search and search for lower states, in the DFT code (161 atoms): 32 s on one H100.", "PBEsol relaxation and search for lower states of the perfect supercell, in the DFT code (160 atoms): 94 s on 8 vCPUs (AMD EPYC).", "PBEsol relaxation and search for lower states, in the DFT code (161 atoms): 151 s on 8 vCPUs (Intel Xeon).", "PBEsol saddle search and search for lower states, in the DFT code (161 atoms): 212 s on 8 vCPUs (Intel Xeon)."]}